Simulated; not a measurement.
{"formula": "GaN", "space_group": "P6_3mc", "property": "a dopant's or impurity's charge states, levels and formation energy", "of": {"defect": "V on Ga's site"}, "series": ["Guests on Ga's site in GaN (P6_3mc)", "V on Ga's site in different crystals"], "results": {"r²SCAN": {"method": {"name": "r²SCAN supercell at one k-point, searched from several starting structures in PBEsol, corrected for its size, and set against HSE06's band edges, with the energies of the states that are stable or nearly so from a larger supercell of 140 atoms", "program": "VASP 6.6.1 for the supercells and the alignment of the band edges, and our DFT code for the host's permittivities, gap in HSE06 and competing phases, with our own scripts for the search, the relaxations and the size correction", "known_error": "As it's run here, against 45 measured levels of 3d metals on a site (19 in Si or Ge), this method was 0.21 eV off on average, or 17% of the gap (101% at worst), and mostly too high, where guessing mid-gap is 24% off. Any that it didn't find in the gap (8) count as at its edge. That missed our pass mark, since it often mistook the change from one guest to another. As it's run here, 30 levels of 3d metals were 0.19 eV from measured ones on average, or 22% of their mean depth, and mostly too high. Any that it didn't find in the gap (1) count as at its edge. The tests of the method as it's run here weren't blind: the calculation, and our rules for which values count, were refined after results on those cases had been seen, though nothing was fitted to them. With earlier builds and no larger supercell, a blind test passed our mark on 28 levels of Ti to Cu, nearly all in tetrahedral semiconductors, whose depths were 0.18 eV from measured ones on average (21% of the mean depth), though both in gaps of over 3.5 eV were 0.8 eV too high. Formation energies were checked only for 8 interstitial 3d metals in Si, and were 0.43 eV (16%) from measured ones on average, and mostly too low.", "formation_energies": "They are VASP's, all lowered by 0.10 eV, which is our DFT code's difference from it on single points at a charge of +1, each with its own elements. That is because VASP's PAW files here are lighter."}, "values": {"host_band_gap_in_HSE06_eV": 3.21, "stable_charges": [2, 1, 0], "further_charges_may_be_stable": true, "transition_levels": [{"charges": "+2/+1", "above_valence_band_eV": 1.38, "below_conduction_band_eV": 1.83}, {"charges": "+1/0", "above_valence_band_eV": 1.99, "below_conduction_band_eV": 1.22}], "formation_energy_with_fermi_level_at_valence_band_top_eV": {"+2": -2.0, "+1": -0.62, "0": 1.37}, "formation_energy_with_fermi_level_in_mid_gap_eV": 0.99, "growth_for_these_energies": {"favours_the_defect": "most", "chemical_potentials_from_elements_at_0_K_eV": {"V": -1.41, "Ga": 0.0}, "in_equilibrium_with": ["solid VN from the Materials Project"]}, "unpaired_electrons": {"+2": 0, "+1": 1, "0": 2}, "capture_of_a_carrier": {"charge_before": 2, "captures": "electron", "zero_phonon_line_eV": 1.83, "relaxation_energy_eV": 0.53, "mean_phonon_energy_meV": 85, "huang_rhys_factor": 6.2, "classical_barrier_to_nonradiative_capture_eV": 0.79, "emission_peak_if_radiative_eV": 1.3, "emission_width_at_300_K_eV": 0.52}}, "bader_charges": {"method": "Bader's partition of r²SCAN's density in our DFT code, on VASP's structures and spins, in units of e. They are usually much smaller than formal charges.", "by_the_cell's_charge": {"+2": {"guest": 2.03, "atom_that_it_replaces": 1.67, "nearest_neighbours": [{"element": "N", "count": 4, "mean_charge": -1.53, "in_the_perfect_crystal": -1.67}]}, "+1": {"guest": 1.89, "atom_that_it_replaces": 1.67, "nearest_neighbours": [{"element": "N", "count": 4, "mean_charge": -1.6, "in_the_perfect_crystal": -1.67}]}, "0": {"guest": 1.69, "atom_that_it_replaces": 1.67, "nearest_neighbours": [{"element": "N", "count": 4, "mean_charge": -1.66, "in_the_perfect_crystal": -1.67}]}}}, "second_code": {"method": "Our DFT code repeated the stable states in r²SCAN as single points on VASP's structures and spins, with its own PAW files and its own energies of the elements. It then searched each for a lower electronic state, with the spin free and the atoms held. The structures, the band edges, any change in a larger supercell and any hydrogen-like estimate are taken from the first calculation, so those aren't checked.", "levels_above_valence_band": {"(+2/+1)": {"VASP_eV": 1.38, "dft_eV": 1.41, "difference_as_percent_of_the_gap": 0.9}, "(+1/0)": {"VASP_eV": 1.99, "dft_eV": 2.01, "difference_as_percent_of_the_gap": 0.7}}, "formation_energy_from_the_elements_in_mid_gap": {"VASP_eV": -0.33, "dft_eV": -0.42, "difference_as_percent": -29.1}, "search_by_charge": {"+2": "It found no state more than 0.05 eV lower.", "+1": "It found no state more than 0.05 eV lower.", "0": "It found no state more than 0.05 eV lower."}}, "g0w0": {"method": "Our DFT code ran G₀W₀ from r²SCAN, without spin–orbit coupling, on the host's own cell, with a k-mesh of 5×5×3, and on the defect's closed shells, with the supercell's 72 sites and one k-point. A closed shell's quasiparticle gives the level with the atoms held, and our own code corrects that for the cell's size, taking its charge as a point. VASP's energy of the relaxation that follows is added where an electron leaves, and subtracted where one arrives. A level that takes several electrons at once is the mean of its steps. These levels weren't converged in the cell's size or checked against measurements, and a d or f level can depend strongly on the functional from which G₀W₀ starts.", "host's_gap_eV": 3.54, "levels": {"(+2/+1)": {"r²SCAN's_level_as_percent_of_HSE06's_gap": 43, "G₀W₀'s_level_above_its_valence_band_eV": 1.43, "as_percent_of_its_gap": 40, "steps": [{"from_charge": 2, "to_charge": 1, "G₀W₀'s_level_with_the_atoms_held_eV": 1.87, "r²SCAN's_relaxation_energy_eV": 0.53, "change_in_a_larger_supercell_eV": 0.1}]}}}}, "HSE06": {"method": {"name": "HSE06 supercell at one k-point, with the atoms relaxed from where r²SCAN left them after a search in PBEsol, and corrected for its size, with r²SCAN's changes of energy in a larger supercell of 140 atoms", "program": "Our DFT code, after the semilocal runs in VASP 6.6.1, with our own scripts for the search, the relaxations and the size correction", "known_error": "As it's run here, against 45 measured levels of 3d metals on a site (19 in Si or Ge), this method was 0.18 eV off on average, or 16% of the gap (101% at worst), where guessing mid-gap is 24% off. Any that it didn't find in the gap (7) count as at its edge. That missed our pass mark, since it often mistook the change from one guest to another. As it's run here, 30 levels of 3d metals were 0.18 eV from measured ones on average, or 21% of their mean depth. Any that it didn't find in the gap (5) count as at its edge. The tests of the method as it's run here weren't blind: the calculation, and our rules for which values count, were refined after results on those cases had been seen, though nothing was fitted to them."}, "values": {"host_band_gap_eV": 3.21, "stable_charges": [2, 1, 0], "further_charges_may_be_stable": true, "transition_levels": [{"charges": "+2/+1", "above_valence_band_eV": 1.0, "below_conduction_band_eV": 2.21}, {"charges": "+1/0", "above_valence_band_eV": 1.71, "below_conduction_band_eV": 1.5}], "capture_of_a_carrier": {"charge_before": 0, "captures": "hole", "zero_phonon_line_eV": 1.71, "relaxation_energy_eV": 0.66, "mean_phonon_energy_meV": 80, "huang_rhys_factor": 8.3, "classical_barrier_to_nonradiative_capture_eV": 0.42, "emission_peak_if_radiative_eV": 1.05, "emission_width_at_300_K_eV": 0.56}}}, "DD-RSH-CAM": {"method": {"name": "DD-RSH-CAM supercell at one k-point, with the atoms relaxed from where r²SCAN left them after a search in PBEsol, and corrected for its size, with r²SCAN's changes of energy in a larger supercell of 140 atoms", "program": "Our DFT code, after the semilocal runs in VASP 6.6.1, with our own scripts for the search, the relaxations and the size correction", "known_error": "As it's run here, against 42 measured levels of 3d metals on a site (19 in Si or Ge), this method was 0.23 eV off on average, or 19% of the gap (89% at worst), where guessing mid-gap is 24% off. Any that it didn't find in the gap (7) count as at its edge. That missed our pass mark, since it often mistook the change from one guest to another. It gave no value for 3 more. As it's run here, 27 levels of 3d metals were 0.44 eV from measured ones on average, or 51% of their mean depth. We count that as a miss. Any that it didn't find in the gap (7) count as at its edge. It gave no value for 3 more, which may be the harder ones. The tests of the method as it's run here weren't blind: the calculation, and our rules for which values count, were refined after results on those cases had been seen, though nothing was fitted to them."}, "values": {"host_band_gap_eV": 3.63, "stable_charges": [2, 1, 0], "further_charges_may_be_stable": true, "transition_levels": [{"charges": "+2/+1", "above_valence_band_eV": 1.0, "below_conduction_band_eV": 2.64}, {"charges": "+1/0", "above_valence_band_eV": 1.69, "below_conduction_band_eV": 1.94}], "capture_of_a_carrier": {"charge_before": 1, "captures": "electron", "zero_phonon_line_eV": 1.94, "relaxation_energy_eV": 0.78, "mean_phonon_energy_meV": 91, "huang_rhys_factor": 8.5, "classical_barrier_to_nonradiative_capture_eV": 0.44, "emission_peak_if_radiative_eV": 1.16, "emission_width_at_300_K_eV": 0.64}}}}, "agreement": "The functionals r²SCAN, HSE06 and DD-RSH-CAM agree that this defect can turn positive (a donor level), and that it is stable at a charge of +2, +1 and 0. A level counts here however deep it is, and needn't dope the crystal. Further charges may be stable in each. Of the levels that can be compared, (+2/+1) differs most: r²SCAN, HSE06 and DD-RSH-CAM put it 43%, 31% and 28% of the way up their gaps, and differ by 15% of the gap. These results aren't independent: the hybrids start from r²SCAN's structures and spins, or from each other's, and try no other charge, and r²SCAN takes HSE06's band edges.", "formation_energy_from_the_elements_in_mid_gap": {"about": "The guest comes from its element at 0 K, and any atom that it replaces returns to its own, so no compound limits their chemical potentials. The Fermi level is in the middle of HSE06's gap, and each method has its own lowest charge there. The elements have r²SCAN's structures and magnetic orders in each method, but for weak moments and moves worth under 0.05 eV, and any change that r²SCAN found in a larger supercell is added in each. Unless it's noted otherwise, the r²SCAN and rev-vdW-DF2 values are VASP's, shifted by our DFT code's difference from it on single points in r²SCAN. The HSE06 value comes from the same code and supercells as its levels, with no dispersion forces. The rev-vdW-DF2 value comes from single points in VASP on r²SCAN's structures and spins, at each charge within 0.5 eV of the lowest in r²SCAN. HSE06's and rev-vdW-DF2's formation energies haven't been checked against measurements. HSE06's value rests on elemental V, and a hybrid is poorly suited to a metal with partly filled d bands.", "r²SCAN": {"program": "VASP, shifted towards our DFT code", "charge": 1, "energy_eV": -0.42}, "HSE06": {"program": "our DFT code", "charge": 1, "energy_eV": -0.79, "by_charge_with_fermi_level_at_valence_band_top_eV": {"+2": -3.4, "+1": -2.4, "0": -0.69}}, "rev-vdW-DF2": {"program": "VASP, shifted towards our DFT code", "charge": 1, "energy_eV": -0.13}, "agreement": {"on_the_sign": "they agree", "spread_eV": 0.66, "spread_as_percent_of_the_mean_size": 148}}, "explaining_quantities": {"about": "These are for the first supercell, and the charges that came out stable, except those whose energy is only an estimate. Each functional relaxes from the last one's structure, and stops once it's predicted to gain under 8 meV more (16 in r²SCAN, after its first step), so distances may be a few hundredths of an Å off its own minimum, or still the last one's. One k-point can split bonds that should be equal, by as much as 6% for a soft centre in a narrow gap, and so a splitting of that size doesn't show a real distortion. A guest's move off its site may be false too. Orbitals are Kohn–Sham ones at the supercell's one k-point, which misses the band edges, and count from that functional's own valence-band top with no correction for the cell's charge, so they aren't transition levels. The nearest atoms needn't all be bonded.", "host_band_edges_on_r²SCAN's_structure_with_the_mean_potentials_aligned": {"r²SCAN": {"valence_band_top_eV": 0.0, "conduction_band_bottom_eV": 2.33}, "HSE06": {"valence_band_top_eV": -0.56, "conduction_band_bottom_eV": 2.65}}, "host_static_permittivity_in_r²SCAN_principal_values": [9.6, 9.6, 10.6], "r²SCAN": {"moments_and_shares": "within VASP's atomic spheres", "nearest_atoms_of_the_replaced_atom_Å": {"N": [1.95, 1.95, 1.95, 1.95]}, "by_charge": {"+2": {"nearest_atoms_Å": {"N": [1.83, 1.84, 1.84, 1.85]}, "guest_off_its_site_Å": 0.02, "largest_move_of_a_host_atom_Å": 0.14, "the_cell's_moment_μB": 0, "highest_filled_orbital": {"eV": -0.27, "percent_on_the_guest": 0}, "lowest_empty_orbital": {"eV": 1.51, "percent_on_the_guest": 78}}, "+1": {"nearest_atoms_Å": {"N": [1.9, 1.91, 1.91, 1.91]}, "guest_off_its_site_Å": 0.04, "largest_move_of_a_host_atom_Å": 0.07, "the_cell's_moment_μB": 1, "moment_on_the_guest_μB": 0.96, "highest_filled_orbital": {"eV": 1.08, "percent_on_the_guest": 77}, "lowest_empty_orbital": {"eV": 1.73, "percent_on_the_guest": 79}}, "0": {"nearest_atoms_Å": {"N": [1.97, 1.97, 1.98, 2.0]}, "guest_off_its_site_Å": 0.05, "largest_move_of_a_host_atom_Å": 0.04, "the_cell's_moment_μB": 2, "moment_on_the_guest_μB": 1.8, "highest_filled_orbital": {"eV": 1.68, "percent_on_the_guest": 81}, "lowest_empty_orbital": {"eV": 3.31, "percent_on_the_guest": 12}}}}, "HSE06": {"moments_and_shares": "Hirshfeld's and Voronoi's, in our DFT code", "nearest_atoms_of_the_replaced_atom_Å": {"N": [1.95, 1.95, 1.95, 1.95]}, "by_charge": {"+2": {"nearest_atoms_Å": {"N": [1.81, 1.82, 1.82, 1.82]}, "guest_off_its_site_Å": 0.02, "largest_move_of_a_host_atom_Å": 0.16, "the_cell's_moment_μB": 0, "highest_filled_orbital": {"eV": -0.31, "percent_on_the_guest": 0}, "lowest_empty_orbital": {"eV": 2.67, "percent_on_the_guest": 66}}, "+1": {"nearest_atoms_Å": {"N": [1.88, 1.89, 1.89, 1.9]}, "guest_off_its_site_Å": 0.04, "largest_move_of_a_host_atom_Å": 0.09, "the_cell's_moment_μB": 1, "moment_on_the_guest_μB": 0.93, "highest_filled_orbital": {"eV": 0.34, "percent_on_the_guest": 56}, "lowest_empty_orbital": {"eV": 3.02, "percent_on_the_guest": 70}}, "0": {"nearest_atoms_Å": {"N": [1.96, 1.97, 1.97, 2.0]}, "guest_off_its_site_Å": 0.04, "largest_move_of_a_host_atom_Å": 0.03, "the_cell's_moment_μB": 2, "moment_on_the_guest_μB": 1.78, "highest_filled_orbital": {"eV": 1.0, "percent_on_the_guest": 66}, "lowest_empty_orbital": {"eV": 4.24, "percent_on_the_guest": 4}}}}, "DD-RSH-CAM": {"moments_and_shares": "Hirshfeld's and Voronoi's, in our DFT code", "nearest_atoms_of_the_replaced_atom_Å": {"N": [1.95, 1.95, 1.95, 1.95]}, "by_charge": {"+2": {"nearest_atoms_Å": {"N": [1.79, 1.81, 1.8, 1.81]}, "guest_off_its_site_Å": 0.02, "largest_move_of_a_host_atom_Å": 0.17, "the_cell's_moment_μB": 0, "highest_filled_orbital": {"eV": -0.32, "percent_on_the_guest": 0}, "lowest_empty_orbital": {"eV": 3.63, "percent_on_the_guest": 64}}, "+1": {"nearest_atoms_Å": {"N": [1.87, 1.88, 1.88, 1.89]}, "guest_off_its_site_Å": 0.03, "largest_move_of_a_host_atom_Å": 0.09, "the_cell's_moment_μB": 1, "moment_on_the_guest_μB": 0.96, "highest_filled_orbital": {"eV": -0.25, "percent_on_the_guest": 14}, "lowest_empty_orbital": {"eV": 3.94, "percent_on_the_guest": 69}}, "0": {"nearest_atoms_Å": {"N": [1.96, 1.97, 1.97, 2.0]}, "guest_off_its_site_Å": 0.03, "largest_move_of_a_host_atom_Å": 0.03, "the_cell's_moment_μB": 2, "moment_on_the_guest_μB": 1.81, "highest_filled_orbital": {"eV": 0.21, "percent_on_the_guest": 48}, "lowest_empty_orbital": {"eV": 4.78, "percent_on_the_guest": 2}}}}}, "structure": {"host": {"relaxed_in": "r²SCAN", "relaxed_by": "our DFT code", "cell": {"a": 3.184, "c": 5.184}, "sites": [["Ga", "2b", "1/3", "2/3", 0], ["N", "2b", "1/3", "2/3", 0.3768]], "starting_structure": "a calculated one from the Materials Project"}, "defect_in_r²SCAN": {"supercell_vectors_Å": [[9.552, 0.0, 0.0], [4.776, 8.272, 0.0], [0.0, 0.0, 10.369]], "the_16_nearest_atoms_from_the_guest_by_charge_Å": {"+2": [["N", 0.0, 0.0, 1.83], ["N", 0.01, 1.75, -0.59], ["N", 1.52, -0.86, -0.59], ["N", -1.52, -0.87, -0.59], ["Ga", 1.59, -0.92, -2.63], ["Ga", 0.0, 1.84, -2.63], ["Ga", -1.59, -0.92, -2.63], ["Ga", -1.58, -2.8, 0.03], ["Ga", -3.21, 0.03, 0.04], ["Ga", 1.59, -2.8, 0.03], ["Ga", 1.63, -0.95, 2.61], ["Ga", -1.63, 2.78, 0.03], ["Ga", 0.0, 1.89, 2.61], ["Ga", 3.22, 0.04, 0.04], ["Ga", 1.64, 2.77, 0.03], ["Ga", -1.64, -0.95, 2.61]], "+1": [["N", -1.57, -0.9, -0.57], ["N", 1.59, -0.87, -0.6], ["N", 0.04, 1.81, -0.6], ["N", 0.0, 0.0, 1.91], ["Ga", -1.59, -0.92, -2.58], ["Ga", 1.61, -0.91, -2.59], ["Ga", 0.01, 1.85, -2.59], ["Ga", -1.58, -2.78, 0.05], ["Ga", -3.2, 0.03, 0.05], ["Ga", 1.61, -2.77, 0.04], ["N", 0.01, 0.0, -3.2], ["Ga", -1.59, 2.78, 0.04], ["Ga", 1.61, -0.93, 2.62], ["Ga", 0.0, 1.86, 2.62], ["Ga", -1.61, -0.93, 2.63], ["Ga", 3.22, 0.03, 0.05]], "0": [["N", -1.62, -0.93, -0.61], ["N", 1.63, -0.93, -0.61], ["N", 0.01, 1.88, -0.61], ["N", 0.0, 0.0, 2.0], ["Ga", 0.01, 1.85, -2.56], ["Ga", 1.61, -0.92, -2.56], ["Ga", -1.6, -0.92, -2.56], ["N", 0.0, 0.0, -3.18], ["Ga", -3.19, 0.01, 0.05], ["Ga", -1.59, -2.76, 0.05], ["Ga", 1.6, -2.76, 0.05], ["Ga", -1.59, 2.77, 0.05], ["Ga", 3.2, 0.01, 0.05], ["Ga", 1.61, 2.77, 0.05], ["Ga", -1.59, -0.92, 2.63], ["Ga", 1.6, -0.92, 2.63]]}}}, "notes": {"on all the methods": ["Charges from +2 to 0 were calculated, in a supercell of 72 atoms whose images lie 9.6 Å apart. There, at one mean-value k-point, away from Γ, VASP relaxed 26 defect structures with PBEsol, and then, with r²SCAN, the best at each charge that the defect held. A relaxation stops, often at its first step in the second functional, once it is predicted to gain under 4 meV more in the first or 8 meV in the second (16 after its first step), and that gain is counted. One that runs out of steps may have up to 50 meV left. The size correction (after Kumagai and Oba) uses a static permittivity of 9.6 to 10.6 by axis. Of the structures in PBEsol, 12 began from random distortions, at charges of +2, +1 and 0. Where PBEsol left other forms near the best there, the lowest few were relaxed in r²SCAN too. That stage found no clearly lower state that is counted.", "Only the nearest neighbours are listed, so longer bonds may be left out.", "Every value leaves out spin–orbit coupling, which in r²SCAN hardly changes the host's gap.", "The host was relaxed with its symmetry kept. On a coarser k-mesh that both codes took, VASP's gap with the supercell's PAW files differs from our DFT code's in HSE06 by −0.009 eV (−0.3%), and in DD-RSH-CAM by −0.003 eV (−0.1%).", "DD-RSH-CAM's share of exact exchange comes from the electronic permittivity in r²SCAN, and wasn't made self-consistent. Fitted to the screening in the random-phase approximation on r²SCAN's bands, its inverse range is 1.44 Å⁻¹.", "The search can still miss a lower structure. In 91 settled defects of a random sample, twelve further random starting structures at each charge that they held lowered the least energy at some Fermi level by over 0.1 eV in 11, in r²SCAN's first supercell. The median of those falls was 0.4 eV (17% of the gap), and the largest 1.9 eV. Counting unstable charges too, 27 of 424 states fell by over 0.1 eV. This record's values include no such further random structures.", "To scale any error here, 0.1 eV is 3.1% of this crystal's gap in HSE06. The tests and other runs of ours that the methods' notes cite mostly used earlier builds of the programs."], "on r²SCAN": ["Aligned by the mean electrostatic potential, HSE06's valence-band top lies 0.56 eV below r²SCAN's, and its conduction-band bottom 0.32 eV above r²SCAN's, whose gap is 2.33 eV with the supercell's settings. Unless it is said below, a deep level stays put while those edges move, so its depth changes by that edge's shift.", "With r²SCAN, VASP also relaxed the states that are stable or nearly so in a larger supercell, of 140 atoms whose images lie 12.2 Å apart, and corrected them likewise. That changed their energies by +0.01 eV at +2, +0.10 eV at +1 and +0.07 eV at 0. The results include those changes, while the structures and the relaxation that follows a capture are the first cell's. Any other charge takes the change of the nearest one that was repeated. Counting from the valence-band top, the first cell alone gave (+2/+1) at 1.29 eV; (+1/0) at 2.02 eV. A still larger cell might move the formation energy by up to as much again, either way.", "At a charge of +2, it has 4 N at 1.84 Å, where Ga had 4 N at 1.95 Å. At a charge of +1, with one unpaired electron and 86% of the atoms' spin on one V, it has 4 N at 1.91 Å, where Ga had 4 N at 1.95 Å. At a charge of 0, with two unpaired electrons and 91% of the atoms' spin on one V, it has 4 N at 1.97 to 2.00 Å, where Ga had 4 N at 1.95 Å.", "At a charge of +2 the defect can capture an electron from the conduction-band bottom, which frees 1.83 eV. The atoms then move, by 0.9 amu^½ Å in mass-weighted distance, and give 0.53 eV to phonons, so the emission peaks at 1.30 eV. Of that relaxation, 0.16 eV is the correction for the cell's size, mostly for the ions' polarisation beyond it. The motion and its forces are only those within the cell. By the forces that set off that motion, the phonons' mean energy is 85 meV, and so the Huang–Rhys factor is 6.2. That makes the band 0.50 eV wide at half its height in the cold, and 0.52 eV at 300 K. The two states' parabolas cross 0.79 eV up, which is the classical barrier to capture without light. Any error in HSE06's gap passes into these energies. Stiff modes rule the phonons' mean energy, so the Huang–Rhys factor is a lower bound. This isn't the light of a transition within V's own d or f shells, which wasn't calculated. In our tests of an earlier version of this method in GaN, emission peaks were 0.15 to 0.9 eV too low, or 4 to 26% of its gap.", "Where V has a partly filled d or f shell, its levels are less sure, since r²SCAN misplaces such a shell. No run was made at a negative charge, since the search stops where PBEsol shows no level of the defect's own for more electrons, so such a state isn't ruled out.", "N₂ is taken as no richer than at 1000 K and 1 bar, and all else is at 0 K. With the Fermi level less than 1.00 eV above the valence-band top its energy is below zero, so it would form until it had pushed the Fermi level back.", "HSE06 often makes so wide a gap too narrow, by a few tenths of an eV or, in the widest, by over 2 eV, so levels may lie further from one edge or both than is given, and one just inside the true gap may be missed. The edges' error also passes into the formation energies of charged states, and of those with a shallow or localised carrier.", "The chemical potentials rest on energies at 0 K in r²SCAN, by our DFT code, of the elements, the host and any competing phases, each relaxed within its symmetry and searched for lower magnetic states in small cells. Those phases were picked from lists of known and predicted crystals by earlier calculations and learned potentials' estimates, so one may have been missed. Unmeasured cells that seem to be only the host with a little of the guest weren't counted.", "The formation energy depends only on the difference between the two chemical potentials, and other pairs may give the same."], "on HSE06": ["Our DFT code then relaxed the perfect cell and three of the defect's structures in HSE06, on the same lattice. The perfect cell's atoms hardly moved. The valence-band top and the gap of 3.21 eV are HSE06's by our DFT code for the crystal's own cell, whose atoms were relaxed likewise, but on a k-mesh and with its symmetry kept. That hardly changed the gap.", "At each structure's end our DFT code searched for a lower electronic state, with the net spin free. The atoms were held in that search, so it can miss a state that is lower only once they have moved. For the states that count it found none more than 0.03 eV lower.", "With r²SCAN, VASP also relaxed the states that are stable or nearly so in a larger supercell, of 140 atoms whose images lie 12.2 Å apart, and corrected them likewise. That changed their energies by +0.01 eV at +2, +0.10 eV at +1 and +0.07 eV at 0. HSE06 wasn't run in that cell, and its energies at those charges are given the same changes. Any other charge takes the change of the nearest one that was repeated.", "As the Fermi level rises through the gap, the defect's charge goes from +2 to +1, then 0. (+2/+1) lies 1.00 eV above the valence-band top and 2.21 eV below the conduction-band bottom. (+1/0) lies 1.71 eV above the valence-band top and 1.50 eV below the conduction-band bottom. No negative state was found to be stable in the gap.", "Counting from the valence-band top, the study from r²SCAN's energies, in the same gap, has (+2/+1) at 1.38 eV; (+1/0) at 1.99 eV.", "At a charge of +2, it has 4 N at 1.82 Å, where Ga had 4 N at 1.95 Å. At a charge of +1, with one unpaired electron and 91% of the atoms' spin on one V, it has 4 N at 1.89 Å, where Ga had 4 N at 1.95 Å. At a charge of 0, with two unpaired electrons and 89% of the atoms' spin on one V, it has 4 N at 1.96 to 2.00 Å, where Ga had 4 N at 1.95 Å.", "The defect's own relaxation in HSE06 gained 0.03 eV at +2, 0.01 eV at +1 and 0.00 eV at 0.", "At a charge of 0 the defect can capture a hole from the valence-band top, which frees 1.71 eV. The atoms then move, by 1.0 amu^½ Å in mass-weighted distance, and give 0.66 eV to phonons, so the emission peaks at 1.05 eV. Of that relaxation, 0.18 eV is the correction for the cell's size, mostly for the ions' polarisation beyond it. The motion and its forces are only those within the cell. By the forces that set off that motion, the phonons' mean energy is 80 meV, and so the Huang–Rhys factor is 8.3. That makes the band 0.54 eV wide at half its height in the cold, and 0.56 eV at 300 K. The two states' parabolas cross 0.42 eV up, which is the classical barrier to capture without light. Any error in HSE06's gap passes into these energies. Stiff modes rule the phonons' mean energy, so the Huang–Rhys factor is a lower bound. This isn't the light of a transition within V's own d or f shells, which wasn't calculated. This hybrid's light, as it's calculated here, wasn't checked against measurement.", "Where V has a partly filled d or f shell, its levels are less sure, since its starting structures and spins come from semilocal functionals, and a hybrid too can misplace such a shell. No run was made at a negative charge, since the search stops where PBEsol shows no level of the defect's own for more electrons, so such a state isn't ruled out.", "HSE06 often makes so wide a gap too narrow, by a few tenths of an eV or, in the widest, by over 2 eV, so levels may lie further from one edge or both than is given, and one just inside the true gap may be missed."], "on DD-RSH-CAM": ["Our DFT code then relaxed the perfect cell and three of the defect's structures in DD-RSH-CAM, on the same lattice. The perfect cell's atoms hardly moved. The valence-band top and the gap of 3.63 eV are DD-RSH-CAM's by our DFT code for the crystal's own cell, whose atoms were relaxed likewise, but on a k-mesh and with its symmetry kept. That hardly changed the gap. DD-RSH-CAM's share of exact exchange falls from 100% at short range to 18% at long range, which is the inverse of the crystal's electronic permittivity, and is half way between at 0.3 Å.", "At each structure's end our DFT code searched for a lower electronic state, with the net spin free. The atoms were held in that search, so it can miss a state that is lower only once they have moved. For the states that count it found none more than 0.03 eV lower.", "With r²SCAN, VASP also relaxed the states that are stable or nearly so in a larger supercell, of 140 atoms whose images lie 12.2 Å apart, and corrected them likewise. That changed their energies by +0.01 eV at +2, +0.10 eV at +1 and +0.07 eV at 0. DD-RSH-CAM wasn't run in that cell, and its energies at those charges are given the same changes. Any other charge takes the change of the nearest one that was repeated.", "As the Fermi level rises through the gap, the defect's charge goes from +2 to +1, then 0. (+2/+1) lies 1.00 eV above the valence-band top and 2.64 eV below the conduction-band bottom. (+1/0) lies 1.69 eV above the valence-band top and 1.94 eV below the conduction-band bottom. No negative state was found to be stable in the gap.", "Counting from the valence-band top, the study from r²SCAN's energies, in HSE06's gap of 3.2 eV, has (+2/+1) at 1.38 eV; (+1/0) at 1.99 eV. That puts (+2/+1) 1.83 eV and (+1/0) 1.22 eV below HSE06's conduction-band bottom.", "At a charge of +2, it has 4 N at 1.80 Å, where Ga had 4 N at 1.95 Å. At a charge of +1, with one unpaired electron and 92% of the atoms' spin on one V, it has 4 N at 1.88 Å, where Ga had 4 N at 1.95 Å. At a charge of 0, with two unpaired electrons and 90% of the atoms' spin on one V, it has 4 N at 1.96 to 2.00 Å, where Ga had 4 N at 1.95 Å.", "The defect's own relaxation in DD-RSH-CAM gained 0.07 eV at +2, 0.03 eV at +1 and 0.01 eV at 0.", "At a charge of +1 the defect can capture an electron from the conduction-band bottom, which frees 1.94 eV. The atoms then move, by 1.0 amu^½ Å in mass-weighted distance, and give 0.78 eV to phonons, so the emission peaks at 1.16 eV. Of that relaxation, 0.18 eV is the correction for the cell's size, mostly for the ions' polarisation beyond it. The motion and its forces are only those within the cell. By the forces that set off that motion, the phonons' mean energy is 91 meV, and so the Huang–Rhys factor is 8.5. That makes the band 0.63 eV wide at half its height in the cold, and 0.64 eV at 300 K. The two states' parabolas cross 0.44 eV up, which is the classical barrier to capture without light. Any error in DD-RSH-CAM's gap passes into these energies. Stiff modes rule the phonons' mean energy, so the Huang–Rhys factor is a lower bound. This isn't the light of a transition within V's own d or f shells, which wasn't calculated. This hybrid's light, as it's calculated here, wasn't checked against measurement.", "Where V has a partly filled d or f shell, its levels are less sure, since its starting structures and spins come from semilocal functionals, and a hybrid too can misplace such a shell. No run was made at a negative charge, since the search stops where PBEsol shows no level of the defect's own for more electrons, so such a state isn't ruled out."]}, "run_times": ["HSE06 single point, with a search for lower states, in our DFT code (72 atoms): 183 s on 8 vCPUs (AMD EPYC).", "HSE06 relaxation, with a search for lower states, in our DFT code (72 atoms): 93 s on 8 vCPUs (AMD EPYC).", "HSE06 band edges of the host in our DFT code (4 atoms): 6 s on 16 vCPUs (AMD EPYC).", "HSE06 relaxation of the host's own cell in our DFT code (4 atoms): 14 s on 8 vCPUs (Intel Xeon).", "HSE06 band edges of the host in our DFT code (4 atoms): 13 s on 8 vCPUs (AMD EPYC).", "HSE06 relaxation, with a search for lower states, in our DFT code, 3 runs (72 atoms): 17 to 25 s each on one H200.", "DD-RSH-CAM single point, with a search for lower states, in our DFT code (72 atoms): 326 s on 8 vCPUs (AMD EPYC).", "DD-RSH-CAM relaxation, with a search for lower states, in our DFT code (72 atoms): 157 s on 8 vCPUs (AMD EPYC).", "DD-RSH-CAM band edges of the host in our DFT code (4 atoms): 7 s on 16 vCPUs (AMD EPYC).", "DD-RSH-CAM relaxation of the host's own cell in our DFT code (4 atoms): 15 s on 8 vCPUs (AMD EPYC).", "DD-RSH-CAM band edges of the host in our DFT code (4 atoms): 21 s on 8 vCPUs (Intel Xeon).", "DD-RSH-CAM relaxation, with a search for lower states, in our DFT code, 3 runs (72 atoms): 29 to 46 s each on one H200.", "HSE06 single point, with a search for lower states, in our DFT code (72 atoms): 27 s on one H200.", "DD-RSH-CAM single point, with a search for lower states, in our DFT code (72 atoms): 27 s on one H200.", "HSE06 single point of a reference in our DFT code, 2 runs (1 to 4 atoms): 29 to 38 s each on 8 vCPUs (AMD EPYC).", "r²SCAN single point, with a search for lower states, in our DFT code, 4 runs (72 atoms): 39 to 106 s each on 8 vCPUs (AMD EPYC, Intel Xeon).", "r²SCAN single point of a reference in our DFT code, 2 runs (1 to 4 atoms): 4 to 5 s each on 8 vCPUs (AMD EPYC, Intel Xeon).", "G₀W₀ of the host in our DFT code (4 atoms): 4 s on 32 vCPUs (AMD EPYC).", "G₀W₀ of a doped supercell in our DFT code (72 atoms): 65 s on 16 vCPUs (Intel Xeon)."]}